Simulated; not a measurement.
{"formula": "NaLiWF6", "space_group": "C2/c", "property": "refractive index and optical absorption", "method": {"name": "r²SCAN+U by independent particles, moved to HSE06's gap, without excitons, local fields, phonons or spin–orbit coupling", "program": "dft", "known_error": "We have no test on magnets, and in our tests on 54 other crystals with direct gaps over 1.2 eV, it missed the refractive index measured below the gap by 3% on average."}, "notes": ["In a magnet one shift for all transitions is crude, and those within an ion's own shell, which colour many such crystals, are missing. If p, d or f levels of W form a band edge, spin–orbit coupling mixes them, which can brighten a weak or forbidden transition, though not one that parity forbids, and can shrink the spread between polarisations.", "Spin–orbit coupling, which is left out, may change the gap and this spectrum.", "The onsets share the error of HSE06's gap. In our one test on a magnet of a 4d or 5d metal HSE06's gap was about 2 eV wider than the measured one, and in 44 magnetic insulators of 3d metals it missed by 0.7 eV on average.", "Coordinates of k are in the reciprocal axes of the conventional cell.", "The remaining notes are on the crystal's structure and ground state.", "The gap in r²SCAN+U may be too narrow, but a U on Mo or W can also open a gap in a crystal that is really a metal.", "The magnetic orders were compared without spin–orbit coupling, which is strong on W, and can change which is lowest.", "r²SCAN+U can choose the wrong magnetic order, or give one to a crystal that really has none.", "With a U, an order of the d orbitals can distort a crystal far more than it really does."], "caution": "The crystal's structure or ground state is in some doubt; see the notes after the results.", "values": {"refractive_index_at_long_wavelengths": 1.51, "electronic_permittivity": 2.29, "refractive_index_at_589_nm": 1.53, "refractive_index_at_589_nm_by_polarisation": {"at 24° from c": 1.51, "at 25° from a": 1.54, "nearly perpendicular to the ac plane": 1.54}, "birefringence_at_long_wavelengths": 0.03, "birefringence_at_589_nm": 0.034, "abbe_number": null, "onset_of_direct_absorption_at_1_per_μm_eV": 5.8, "onset_above_band_gap_eV": 3.69, "onset_of_direct_absorption_at_10_per_μm_eV": 6.46, "direct_absorption_at_589_nm_per_μm": 0, "efficiency_of_an_ideal_solar_cell_0.5_μm_thick_by_direct_absorption_percent": 0.9}, "structure": {"cell": {"a": 5.378, "b": 8.999, "c": 9.548, "beta": 90.13}, "sites": [["Na", "4a", 0, 0, 0], ["Li", "4e", 0, 0.3236, 0.25], ["W", "4e", 0, 0.6655, 0.25], ["F", "8f", 0.1478, 0.4984, 0.6422], ["F", "8f", 0.1738, 0.1849, 0.6385], ["F", "8f", 0.177, 0.1728, 0.1415]], "relaxed_in": "r²SCAN+U (U = 3 eV on W)", "starting_structure": "a calculated one from the Alexandria database"}, "ground_state": {"method": "r²SCAN+U", "program": "dft", "energy_above_hull_meV_per_atom": 18, "magnetic_order": "ferromagnetic", "kind_of_order_is_decided_in_this_method": false}, "notes_on_the_results": {"notes": ["Every transition is moved down by 0.24 eV, which makes the least direct gap 2.17 eV, as in HSE06. The band gap in HSE06 is 2.11 eV, and without phonons nothing is absorbed between the two.", "The transition across r²SCAN+U's least direct gap, at the zone-boundary point k = (0, 1, 0), is forbidden or nearly so: its Kane energy 2|p|²/m is under 0.01 eV. No transition at that point up to 3.0 eV higher has a mean Kane energy of 1 eV.", "Direct absorption that is under 1 per μm, but can still matter in a thick piece, begins at the least direct gap of 2.17 eV.", "Some polarisation reaches 1 per μm at 5.78 eV, and at 6.10 eV all of them do, a spread of 0.32 eV. The first polarisation lies at 40° from c and the last at 23° from a, 73° apart.", "Up to 9 eV, the mean ε₂, smoothed by 0.1 eV, has peaks of 0.97 at 6.9 eV, 1.2 at 7.8 eV and 1.4 at 8.3 eV.", "The mean index rises by 0.0061 from 656 to 486 nm, for an Abbe number of 86.8, which doesn't count, since the crystal absorbs at or near those wavelengths.", "Sunlight (AM1.5G) offers 12.3 mA/cm² above the band gap of 2.11 eV, of which a film 500 nm thick on a mirror, with no reflection at its front, absorbs 0.6 by direct transitions. With only the radiative loss of a perfect absorber with that gap, a film's efficiency would be 0.9%.", "The remaining notes are on the crystal's structure and ground state.", "The crystal's relaxation began in space group P-31c with 18 atoms in the primitive cell, and didn't keep that symmetry.", "The magnetic order is undecided, since the lowest states are too close to rank with confidence."]}, "run_times": {"this_property": ["HSE06 single point with band energies, 2 runs (18 atoms, 32 k-points, bands at 3 k-points, spin-polarised): 45 to 69 s each on 16 vCPUs (Intel Xeon).", "PBEsol+U single point, 2 runs (18 atoms, 12 k-points, spin-polarised): 10 to 14 s each on 4 vCPUs (Intel Xeon).", "PBEsol+U search for the lowest filling of the orbitals (18 atoms, 12 k-points, spin-polarised, light settings): 74 s on 4 vCPUs (Intel Xeon).", "r²SCAN+U single point with independent-particle optics (18 atoms, 180 k-points, 132 bands, k·p interpolation between the k-points, spin-polarised): 35 s on 16 vCPUs (AMD EPYC).", "r²SCAN+U single point with independent-particle optics (18 atoms, 180 k-points, 1 k-point for the optics, 36 empty bands, spin-polarised): 47 s on 16 vCPUs (Intel Xeon).", "Together these used 59 vCPU-minutes."]}}